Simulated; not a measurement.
{"material": "amorphous P₀.₈B₀.₂O₁.₆₇N₀.₄₂ on 4H-SiC", "family": "amorphous insulators on GaN and silicon carbide", "design": {"channel": "4H-SiC", "host": "P", "guest": "B", "share": 0.2, "nitrogen": 0.2}, "what": "one cell of amorphous P₀.₈B₀.₂O₁.₆₇N₀.₄₂", "formula": "B7N15O58P28", "method": "Quenched from the melt with the learned potential PET-MAD, which also gave the vibrations, and relaxed with its cell in r²SCAN (our DFT code). The gap with vibrations is from one snapshot, so its difference from the gap at rest is noisy. A gap is at Γ. It passes over one filled level for every 20 anions, and up to as many empty ones that are spread over fewer than ten atoms. The optical permittivity is from r²SCAN in VASP.", "check_against_measurements": {"summary": "Barriers for holes were compared with 18 photoemission values from three groups, mostly of simple oxides on GaN. A change of insulator within one group's values was 0.63 eV off, against 1.03 eV for predicting no change, but among the metal oxides alone it was hardly better than predicting no change. Barriers for electrons failed the same check (1.6 eV off, no better than no change), and oxynitrides, the interface's own dipole and the other properties are unchecked.", "properties": {"barrier for holes": {"bar": "missed, with an error in a change of 0.63 eV, where 0.5 was allowed and predicting no change gives 1.03", "least_change_taken_as_resolved": "0.65 eV"}}, "failed": {"barrier for electrons": "an error in a change of 1.63 eV, against a bar of 0.50 and 1.60 for predicting no change"}}, "known_limit": "Against 12 measured cases on GaN and SiC, ten of this method's conduction edges were within about 0.8 eV, as often high as low. MgO's was about 3 eV too low, and that of an oxide of Al and Ti 1.5 eV too high. So a change in the barrier for electrons between insulators was no better than predicting none.", "caveats": ["By our own rule, a cell is partly crystallised if its cations' strongest Bragg peak is over half a perfect crystal's. Glassy ones have 0.15 to 0.4 of it, and some lie between.", "The hybrid's gaps of these glasses can miss those of real films by about 2 eV either way. Silica's is 9.9 eV against a measured 8.9 (Afanas'ev and Stesmans, 2000), and MgO's barriers on GaN are 2.3 eV for holes and 0.1 for electrons, against a measured 1.2 and 2.8 (Supardan and colleagues, 2019)."], "quench_ps": 15.0, "partly_crystallised": false, "density_g_cm3": 2.031, "optical_permittivity_zz": 2.231, "gap_ev": {"r2scan": 5.653, "hse06": 6.642, "dielectric_dependent_pbe0": 9.496, "dielectric_dependent_pbe0_with_vibrations": 8.992}, "cations": {"B": {"anions_around": 3.286, "median_bond_angstrom": 1.407}, "P": {"anions_around": 3.964, "median_bond_angstrom": 1.578}}, "largest_force_left_ev_angstrom": 2.389, "structure_from_learned_potential": {"lattice_angstrom": [[11.713, 0.0, 0.0], [0.0, 11.713, 0.0], [0.0, 0.0, 11.713]], "sites_fractional": [["B", 0.5081, 0.1477, 0.4525], ["O", 0.4485, 0.2063, 0.8717], ["O", 0.9521, 0.379, 0.2189], ["P", 0.3794, 0.1018, 0.8147], ["O", 0.0903, 0.2665, 0.3429], ["O", 0.8687, 0.9743, 0.2485], ["O", 0.4299, 0.2304, 0.4991], ["O", 0.6832, 0.4952, 0.5059], ["O", 0.5546, 0.8523, 0.4957], ["O", 0.9733, 0.2866, 0.98], ["N", 0.9457, 0.817, 0.113], ["O", 0.2603, 0.1043, 0.8707], ["O", 0.4741, 0.0927, 0.2001], ["N", 0.5474, 0.8045, 0.0367], ["P", 0.9923, 0.4286, 0.5455], ["B", 0.1398, 0.1245, 0.8652], ["P", 0.5122, 0.7497, 0.915], ["O", 0.3083, 0.527, 0.768], ["B", 0.6478, 0.5252, 0.2084], ["P", 0.3936, 0.193, 0.1891], ["O", 0.5719, 0.1701, 0.3592], ["P", 0.2357, 0.4436, 0.8404], ["P", 0.9563, 0.8723, 0.2304], ["O", 0.6216, 0.4195, 0.1682], ["O", 0.8534, 0.2985, 0.7624], ["O", 0.5025, 0.0424, 0.499], ["O", 0.8244, 0.6481, 0.4448], ["P", 0.0581, 0.4624, 0.1818], ["N", 0.0977, 0.1684, 0.7622], ["O", 0.5848, 0.9676, 0.3284], ["O", 0.0841, 0.1046, 0.9672], ["N", 0.3986, 0.3705, 0.6685], ["P", 0.4276, 0.8659, 0.7754], ["P", 0.8324, 0.8124, 0.0398], ["O", 0.5541, 0.8123, 0.7983], ["P", 0.8624, 0.4321, 0.7616], ["O", 0.683, 0.2748, 0.9039], ["N", 0.8763, 0.1052, 0.0658], ["N", 0.9405, 0.4907, 0.8495], ["P", 0.8779, 0.7701, 0.4541], ["B", 0.5488, 0.9527, 0.4376], ["N", 0.2764, 0.1895, 0.252], ["B", 0.5876, 0.0771, 0.278], ["P", 0.1649, 0.2605, 0.2243], ["P", 0.9936, 0.7839, 0.8563], ["P", 0.1995, 0.5851, 0.5259], ["O", 0.9333, 0.4077, 0.4387], ["P", 0.9695, 0.2562, 0.2741], ["N", 0.3004, 0.3632, 0.9212], ["O", 0.2385, 0.7684, 0.2592], ["P", 0.0197, 0.5437, 0.9368], ["P", 0.9881, 0.1761, 0.0364], ["P", 0.3208, 0.6712, 0.3172], ["O", 0.0185, 0.673, 0.9495], ["P", 0.1277, 0.264, 0.6817], ["O", 0.3827, 0.7786, 0.8787], ["O", 0.3157, 0.5356, 0.5669], ["O", 0.1838, 0.7043, 0.5898], ["O", 0.6463, 0.2578, 0.6848], ["O", 0.8094, 0.8645, 0.4942], ["N", 0.7577, 0.7041, 0.0588], ["O", 0.7316, 0.4495, 0.7735], ["O", 0.4612, 0.3072, 0.2086], ["O", 0.1488, 0.8405, 0.434], ["N", 0.4028, 0.7375, 0.398], ["O", 0.2205, 0.6113, 0.3994], ["N", 0.1003, 0.5059, 0.5531], ["O", 0.1589, 0.3801, 0.7507], ["O", 0.7257, 0.536, 0.2948], ["O", 0.6162, 0.6782, 0.3983], ["P", 0.6234, 0.6876, 0.0518], ["N", 0.5677, 0.6256, 0.9361], ["O", 0.0306, 0.3043, 0.6021], ["O", 0.7566, 0.9252, 0.0723], ["O", 0.3594, 0.203, 0.0561], ["O", 0.9037, 0.4713, 0.6401], ["O", 0.1539, 0.5208, 0.9085], ["O", 0.2305, 0.2511, 0.5904], ["O", 0.0796, 0.9179, 0.2528], ["O", 0.9293, 0.7858, 0.3285], ["O", 0.9905, 0.7398, 0.5218], ["O", 0.9674, 0.7287, 0.7471], ["O", 0.0965, 0.905, 0.6324], ["O", 0.3793, 0.1452, 0.6868], ["O", 0.5064, 0.6625, 0.5853], ["O", 0.3555, 0.5874, 0.2319], ["P", 0.3675, 0.2577, 0.6113], ["P", 0.706, 0.5812, 0.4205], ["O", 0.8692, 0.8258, 0.9124], ["N", 0.4417, 0.9901, 0.8308], ["O", 0.8698, 0.2016, 0.3215], ["N", 0.1703, 0.3833, 0.1689], ["P", 0.2041, 0.8884, 0.3175], ["O", 0.3688, 0.8546, 0.6669], ["P", 0.4001, 0.2902, 0.9636], ["P", 0.7081, 0.3017, 0.7843], ["P", 0.7974, 0.0347, 0.1431], ["B", 0.5294, 0.3646, 0.1317], ["N", 0.0493, 0.1878, 0.1703], ["O", 0.0609, 0.5668, 0.249], ["O", 0.4992, 0.3592, 0.0159], ["O", 0.0073, 0.4943, 0.0571], ["B", 0.3491, 0.4779, 0.6641], ["O", 0.0812, 0.8688, 0.8822], ["O", 0.593, 0.6174, 0.1625], ["P", 0.1033, 0.809, 0.5559], ["P", 0.5104, 0.7272, 0.4789], ["O", 0.6896, 0.0874, 0.1963]]}, "structure_after_r2scan": {"lattice_angstrom": [[11.296, 0.428, 1.31], [0.428, 12.528, 0.282], [1.31, 0.282, 12.192]], "sites_fractional": [["B", 0.5012, 0.1668, 0.4197], ["O", 0.4921, 0.2547, 0.8386], ["O", 0.9268, 0.3494, 0.2769], ["P", 0.464, 0.1453, 0.7871], ["O", 0.082, 0.2478, 0.3645], ["O", 0.8695, 0.9604, 0.232], ["O", 0.4625, 0.2617, 0.4788], ["O", 0.5705, 0.5294, 0.4591], ["O", 0.4406, 0.8908, 0.446], ["O", 0.0399, 0.2925, 0.0108], ["N", 0.9805, 0.8162, 0.0975], ["O", 0.3411, 0.1171, 0.8597], ["O", 0.5108, 0.1255, 0.1613], ["N", 0.5743, 0.8596, 0.9852], ["P", 0.9897, 0.3765, 0.6061], ["B", 0.2143, 0.1328, 0.8843], ["P", 0.6494, 0.8434, 0.8612], ["O", 0.2782, 0.5139, 0.7759], ["B", 0.5294, 0.5917, 0.1805], ["P", 0.423, 0.2205, 0.1597], ["O", 0.5748, 0.1782, 0.3201], ["P", 0.2129, 0.4253, 0.8523], ["P", 0.9581, 0.8564, 0.2185], ["O", 0.5374, 0.5045, 0.1051], ["O", 0.8863, 0.2614, 0.8576], ["O", 0.4555, 0.0725, 0.4636], ["O", 0.7558, 0.6324, 0.3656], ["P", 0.0218, 0.442, 0.2321], ["N", 0.1512, 0.1563, 0.8004], ["O", 0.5578, 0.9906, 0.2945], ["O", 0.1654, 0.1187, 0.9972], ["N", 0.3983, 0.3948, 0.6414], ["P", 0.6561, 0.9756, 0.7192], ["P", 0.8675, 0.8337, 0.0424], ["O", 0.7406, 0.9332, 0.81], ["P", 0.8605, 0.385, 0.8435], ["O", 0.6731, 0.2054, 0.9632], ["N", 0.935, 0.117, 0.0828], ["N", 0.885, 0.4528, 0.9369], ["P", 0.8057, 0.7297, 0.4124], ["B", 0.4884, 0.9832, 0.3993], ["N", 0.3006, 0.2145, 0.2468], ["B", 0.5904, 0.0924, 0.2441], ["P", 0.1728, 0.266, 0.2421], ["P", 0.9381, 0.6877, 0.8707], ["P", 0.1705, 0.5429, 0.5252], ["O", 0.9017, 0.3552, 0.5424], ["P", 0.9689, 0.2286, 0.3079], ["N", 0.287, 0.3504, 0.9185], ["O", 0.2017, 0.7186, 0.285], ["P", 0.974, 0.4996, 0.9953], ["P", 0.0479, 0.1852, 0.0638], ["P", 0.3064, 0.6549, 0.3362], ["O", 0.9461, 0.6254, 0.9884], ["P", 0.1522, 0.2485, 0.717], ["O", 0.5902, 0.8562, 0.7571], ["O", 0.2735, 0.5521, 0.5876], ["O", 0.0887, 0.649, 0.5514], ["O", 0.7449, 0.1898, 0.7443], ["O", 0.7207, 0.8114, 0.4679], ["N", 0.7522, 0.7721, 0.0966], ["O", 0.7258, 0.3768, 0.8405], ["O", 0.4797, 0.3305, 0.1634], ["O", 0.0532, 0.8176, 0.4454], ["N", 0.3244, 0.7334, 0.4235], ["O", 0.2345, 0.5534, 0.3969], ["N", 0.1042, 0.4408, 0.5547], ["O", 0.1493, 0.3639, 0.7744], ["O", 0.6185, 0.5736, 0.2507], ["O", 0.5522, 0.7231, 0.3747], ["P", 0.643, 0.7595, 0.0385], ["N", 0.7018, 0.7215, 0.8978], ["O", 0.0463, 0.2642, 0.6562], ["O", 0.8312, 0.9587, 0.0356], ["O", 0.393, 0.2231, 0.0372], ["O", 0.9306, 0.4303, 0.7269], ["O", 0.112, 0.4913, 0.9327], ["O", 0.2626, 0.2496, 0.6109], ["O", 0.0756, 0.8839, 0.251], ["O", 0.8994, 0.771, 0.3041], ["O", 0.9008, 0.6757, 0.4802], ["O", 0.8118, 0.664, 0.8438], ["O", 0.9263, 0.788, 0.6408], ["O", 0.4522, 0.1874, 0.6669], ["O", 0.4434, 0.7344, 0.5843], ["O", 0.4061, 0.6048, 0.2473], ["P", 0.3975, 0.2837, 0.5992], ["P", 0.6165, 0.6063, 0.3707], ["O", 0.9183, 0.807, 0.9128], ["N", 0.556, 0.0539, 0.7903], ["O", 0.8734, 0.1608, 0.3586], ["N", 0.1558, 0.386, 0.1982], ["P", 0.1659, 0.8408, 0.3385], ["O", 0.7134, 0.9927, 0.6027], ["P", 0.4107, 0.3117, 0.9421], ["P", 0.7423, 0.2361, 0.8519], ["P", 0.8383, 0.0407, 0.1309], ["B", 0.5032, 0.4146, 0.0854], ["N", 0.077, 0.1894, 0.1934], ["O", 0.0011, 0.5352, 0.3015], ["O", 0.4818, 0.399, 0.977], ["O", 0.9693, 0.4786, 0.1188], ["B", 0.324, 0.4867, 0.6617], ["O", 0.0417, 0.6567, 0.7838], ["O", 0.5487, 0.692, 0.1106], ["P", 0.9868, 0.7382, 0.5386], ["P", 0.4382, 0.7679, 0.4706], ["O", 0.7142, 0.0885, 0.1761]]}, "run_times": ["r²SCAN and HSE06 on the channel's crystal in our DFT code (8 atoms): 8 s on 16 vCPUs (Intel Xeon).", "melt, quench and vibrations of the glass with PET-MAD, 6 runs (108 atoms): 973 to 1,247 s each on 4 vCPUs (Intel Xeon).", "r²SCAN relaxation of the glass in our DFT code, 4 runs (108 atoms): 296 to 1,444 s each on 16 vCPUs (AMD EPYC, Intel Xeon).", "levels of the glass in our DFT code, once with HSE06 and twice with dielectric-dependent PBE0, 4 runs (108 atoms): 192 to 356 s each on 16 vCPUs (AMD EPYC, Intel Xeon).", "r²SCAN relaxation of the glass in our DFT code, with no result, 2 runs: 371 to 1,265 s each on 16 vCPUs (AMD EPYC).", "melt and quench of the insulator on the channel with PET-MAD, 10 runs (287 atoms): 872 to 4,203 s each on 16 vCPUs (AMD EPYC, Intel Xeon).", "r²SCAN relaxation of the stack in our DFT code, 10 runs (383 atoms): 335 to 662 s each on 16 vCPUs (Intel Xeon)."]}